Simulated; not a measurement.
{"title": "On HfF₄(-111), one Hf atom takes 2 OCH₃ in exchange for the surface's halide", "sort": "ligand exchange", "process": "A model of a step in thermal atomic layer etching. Materials and reagents are varied systematically, so this pair needn't be a known or workable etch.", "surface": "HfF₄(-111). The reacting atom is one of the top Hf atoms, chosen for its low coordination. It starts with 6 F as neighbours, of which 2 F are terminal.", "notation": "Each energy is that of its equation's right side less the left, so it's negative where energy is released. What isn't in square brackets is a gas.", "series": [{"series": "On fluorides and fluorinated surfaces, a metal atom takes 2 OCH₃ in exchange for the surface's halide", "what_changes": "the surface", "here": "HfF₄(-111)"}, {"series": "On surfaces of HfF₄, a metal atom takes 2 OCH₃ in exchange for the surface's halide", "what_changes": "the face or the site", "here": "HfF₄(-111)"}, {"series": "On HfF₄(-111), one Hf atom takes 2 of an anionic ligand in exchange for the surface's halide", "what_changes": "the ligand", "here": "OCH₃"}, {"series": "On HfF₄(-111), one Hf atom takes one OCH₃ after another", "what_changes": "their number", "here": 2}], "method": {"slab": "The slab was cut from the crystal, at r²SCAN+rVV10's lattice, as a stoichiometric and nonpolar one whose ending the learned potential PET-MAD chose. Both its sides were relaxed in r²SCAN+rVV10 before its lowest atoms were held. For this record DFT relaxed all but the 69 held atoms of the slab's 195 (Hf₃₉F₁₅₆), in a periodic cell of 12.51 by 15.25 Å at 111° (1.78 nm²) that is 35 Å high.", "dft": "Plane-wave PAW DFT in our DFT code, with a cutoff of 570 eV (around which the plane waves fade out), the Γ point alone, Gaussian smearing of 0.02 eV and a dipole correction. Each gas is one molecule in a box, at the same cutoff. Structures were converged on r²SCAN+rVV10's own forces, to 0.03 eV/Å unless a doubt says otherwise, by our optimiser, in which a learned potential only chooses the next point. Each energy is then a single point with a search for lower electronic states, magnetic ones included. The values in HSE06-D3(BJ), rev-vdW-DF2, RPBE and ωB97M-V are such single points on r²SCAN+rVV10's structures, and not those methods' own minima or saddles. RPBE has no dispersion term, so can put a state that dispersion binds, as it does a large adsorbed molecule, far too high.", "search": "Each changed surface was searched with the potential PET-MAD-S 1.6, learned from r²SCAN without spin, with D3(BJ) added, in 144 to 480 relaxations from random starts, short hot dynamics, ligands placed anew and hops of anions. Only forms in which every ligand is whole and bonded to the reacting atom, and no other metal atom has moved by over 1.6 Å, were counted. Those counts include a deeper search, from new starts and with more moves of anions, for the surface with 2 OCH₃ on its Hf atom and 2 F fewer and the surface without its Hf atom and 4 F. The vacancy was also searched without the limit on moves, which gained 0.1 eV at most. Molecules' shapes and spins were searched with the learned potential OrbMol-v2. DFT relaxed the lowest one or few of each, and its own lowest is given. A lower form may exist.", "crystal": "The bulk crystal is HfF₄ in the space group C2/c, relaxed in r²SCAN+rVV10, with a 3×3×4 mesh of k-points."}, "known_errors": ["This sort missed our check against the temperatures at which chlorosilanes and TiCl₄ begin to etch fluoride powders, which tests only an order. Over 17 cases, the energy of an atom's whole removal from one flat face in r²SCAN+rVV10 put 28 of 38 like pairs (74%) in the measured order, where the mark was 75% and chance gives 50%. Those cases rest on seven slabs, and no other ligand or sort of surface was tested.", "A search with twice the effort and another seed led DFT to a form of one of the changed surfaces over 0.1 eV lower in 11 of 46 repeated cases (by up to 1.33 eV). Those repeats were made without any deeper search. On halides, slabs with 1.5 to 2.1 times the atoms changed 12 cases' energies by 0.076 eV on average (2.1% of their mean size), and by at most 0.22. VASP, on the same structures and where it found the same total moments, changed 26 cases' energies by 0.035 eV on average (1.3% of their mean size), and by at most 0.18. A finer k-mesh changed 24 cases' energies by 0.007 eV on average (0.2% of their mean size), and by at most 0.08.", "With two or more ligands on the atom, one search alone can miss a far lower form. ", "Molecules and crystals passed our check of the changes between like cases, against measured or tabulated enthalpies, which include the vibrations that these energies lack. r²SCAN+rVV10's mean errors, with their shares of the enthalpies' mean size, were 0.17 eV (5%) for 19 sublimations of halides, 0.10 eV (9%) for 13 gaseous dimers and adducts, 0.31 eV (33%) for 9 gas reactions that each exchange two to four F for Cl (half of it from InF₃ alone) and 0.33 eV (35%) for 4 reactions that form gaseous acetylacetonates. In the first two groups its values mostly lie above the enthalpies. On r²SCAN+rVV10's structures the four shares were 4, 8, 50 and 52% in HSE06-D3(BJ); 11, 10, 39 and 46% in rev-vdW-DF2; 43, 42, 41 and 53% in RPBE; 4, 5, 35 and 24% in ωB97M-V.", "Energies are electronic ones, extrapolated to no smearing, with no zero-point, thermal or entropy terms and no spin–orbit coupling. They hold for this slab and coverage, and the slab's size wasn't varied for this case.", "These are differences between minima. No barrier was calculated, nor any decomposition of the ligands, and each gas is the one written molecule, though some would condense or form larger ones."], "values": [{"quantity": "energy to take up the last ligand from its acid", "definition": "[the surface with 1 OCH₃ on its Hf atom and 1 F fewer] + CH₃OH → [the surface with 2 OCH₃ on its Hf atom and 2 F fewer] + HF", "eV": {"r²SCAN+rVV10": 0.22, "HSE06-D3(BJ)": 0.24, "rev-vdW-DF2": 0.23, "RPBE": 0.64, "ωB97M-V": 0.22}, "agreement": "The 4 methods with dispersion agree on the sign, and span 0.02 eV, or 9% of r²SCAN+rVV10's value. RPBE, without dispersion, has the same sign as r²SCAN+rVV10."}, {"quantity": "energy for the atom to leave with its ligands", "definition": "[the surface with 2 OCH₃ on its Hf atom and 2 F fewer] → [the surface without its Hf atom and 4 F] + HfF₂(OCH₃)₂", "eV": {"r²SCAN+rVV10": 3.48, "HSE06-D3(BJ)": 3.28, "rev-vdW-DF2": 2.84, "RPBE": 1.18, "ωB97M-V": 3.44}, "agreement": "The 4 methods with dispersion agree on the sign, and span 0.64 eV, or 18% of r²SCAN+rVV10's value. RPBE, without dispersion, has the same sign as r²SCAN+rVV10."}, {"quantity": "energy for the atom to leave as its plain halide", "definition": "[the starting surface] → [the surface without its Hf atom and 4 F] + HfF₄", "eV": {"r²SCAN+rVV10": 2.96, "HSE06-D3(BJ)": 2.79, "rev-vdW-DF2": 2.35, "RPBE": 1.16, "ωB97M-V": 2.95}, "agreement": "The 4 methods with dispersion agree on the sign, and span 0.61 eV, or 21% of r²SCAN+rVV10's value. RPBE, without dispersion, has the same sign as r²SCAN+rVV10."}, {"quantity": "energy of the whole removal from this site", "definition": "[the starting surface] + 2 CH₃OH → [the surface without its Hf atom and 4 F] + HfF₂(OCH₃)₂ + 2 HF", "eV": {"r²SCAN+rVV10": 3.77, "HSE06-D3(BJ)": 3.51, "rev-vdW-DF2": 3.1, "RPBE": 2.07, "ωB97M-V": 3.7}, "agreement": "The 4 methods with dispersion agree on the sign, and span 0.67 eV, or 18% of r²SCAN+rVV10's value. RPBE, without dispersion, has the same sign as r²SCAN+rVV10."}, {"quantity": "energy of the whole removal from the bulk crystal", "definition": "[one Hf atom's share of the bulk crystal] + 2 CH₃OH → HfF₂(OCH₃)₂ + 2 HF", "eV": {"r²SCAN+rVV10": 3.53, "HSE06-D3(BJ)": 3.1, "rev-vdW-DF2": 2.73, "RPBE": 1.4, "ωB97M-V": 3.52}, "agreement": "The 4 methods with dispersion agree on the sign, and span 0.80 eV, or 23% of r²SCAN+rVV10's value. RPBE, without dispersion, has the same sign as r²SCAN+rVV10."}, {"quantity": "energy to take up the last ligand from another reagent", "definition": "[the surface with 1 OCH₃ on its Hf atom and 1 F fewer] + Si(CH₃)₃(OCH₃) → [the surface with 2 OCH₃ on its Hf atom and 2 F fewer] + SiF(CH₃)₃", "eV": {"r²SCAN+rVV10": -0.32, "HSE06-D3(BJ)": -0.27, "rev-vdW-DF2": -0.28, "RPBE": 0.02, "ωB97M-V": -0.3}, "agreement": "The 4 methods with dispersion agree on the sign, and span 0.05 eV, or 16% of r²SCAN+rVV10's value."}, {"quantity": "energy of the whole removal from this site by that reagent", "definition": "[the starting surface] + 2 Si(CH₃)₃(OCH₃) → [the surface without its Hf atom and 4 F] + HfF₂(OCH₃)₂ + 2 SiF(CH₃)₃", "eV": {"r²SCAN+rVV10": 2.67, "HSE06-D3(BJ)": 2.49, "rev-vdW-DF2": 2.09, "RPBE": 0.84, "ωB97M-V": 2.67}, "agreement": "The 4 methods with dispersion agree on the sign, and span 0.58 eV, or 22% of r²SCAN+rVV10's value. RPBE, without dispersion, has the same sign as r²SCAN+rVV10."}], "notes": ["In the search for the surface with 2 OCH₃ on its Hf atom and 2 F fewer, the learned potential met a form 0.11 eV below its own lowest, in which a ligand was no longer bonded to the reacting atom, and which DFT didn't calculate. That form was passed over, so the state may be metastable."], "states": {"about": "All of these are r²SCAN+rVV10's, unless a key names another method. An atom's number is its place in the cell, and a bonded neighbour is any atom within about 1.3 times the sum of the covalent radii. A slab's gap and edges are those of the whole thin slab at its k-points, surface states and underside included, so they aren't the material's own. Where a molecule has no bound empty level, its LUMO is a state of its box. The dipole is the whole cell's, and is positive where its positive end is on top. Numbers differ from state to state. Positions are those of the reacting atom, its ligands and their bonded neighbours, or of the atoms around a vacancy, with the vacuum along +z.", "each": [{"state": "the starting surface", "formula": "Hf₃₉F₁₅₆", "bonded_neighbours_Å": {"Hf13": "F174 1.88, F175 1.88, F153 2.07, F76 2.08, F77 2.09, F82 2.13"}, "bonds_that_tie_it_to_the_surface_Å": {"Hf13": [2.07, 2.08, 2.09, 2.13]}, "bader_charges_e": {"Hf13": 2.89}, "gap_eV": {"r²SCAN+rVV10": 6.02, "HSE06-D3(BJ)": 7.61}, "band_edges_from_the_vacuum_eV": {"r²SCAN+rVV10": {"highest_filled": -10.51, "lowest_empty": -4.49}, "HSE06-D3(BJ)": {"highest_filled": -11.7, "lowest_empty": -4.09}}, "dipole_e_Å": -0.11, "positions_Å": "Hf13 6.33 10.29 19.48; F76 5.63 12.05 18.63; F77 7.32 10.35 17.64; F82 4.81 9.64 18.13; F153 6.89 8.31 19.21; F174 7.81 11.00 20.38; F175 5.08 10.06 20.86"}, {"state": "the surface with 1 OCH₃ on its Hf atom and 1 F fewer", "formula": "Hf₃₉CH₃OF₁₅₅", "other_starts_relaxed_by_dft_lie_higher_by_eV": [0.07, 0.1, 0.16], "bonded_neighbours_Å": {"Hf13": "O195 1.86, F174 1.89, F153 2.09, F76 2.10, F77 2.10, F82 2.15"}, "bonds_that_tie_it_to_the_surface_Å": {"Hf13": [2.09, 2.1, 2.1, 2.15]}, "ligands'_bonds_to_metal_atoms_Å": ["OCH₃: O195–Hf13 1.86"], "rise_from_its_starting_place_Å": 0.01, "bader_charges_e": {"Hf13": 2.82, "O195": -1.2, "sum over the ligands": -0.54}, "gap_eV": {"r²SCAN+rVV10": 4.09, "HSE06-D3(BJ)": 5.33}, "dipole_e_Å": 0.12}, {"state": "the surface with 2 OCH₃ on its Hf atom and 2 F fewer", "formula": "Hf₃₉C₂H₆O₂F₁₅₄", "other_starts_relaxed_by_dft_lie_higher_by_eV": [0.02, 0.02, 0.08], "bonded_neighbours_Å": {"Hf13": "O194 1.87, O199 2.13, F173 1.90, F77 2.11, F76 2.13, F82 2.14, C200 2.85"}, "bonds_that_tie_it_to_the_surface_Å": {"Hf13": [2.11, 2.13, 2.14]}, "ligands'_bonds_to_metal_atoms_Å": ["OCH₃: O194–Hf13 1.87", "OCH₃: O199–Hf13 2.13, O199–Hf36 2.16"], "rise_from_its_starting_place_Å": 0.0, "bader_charges_e": {"Hf13": 2.79, "O194": -1.21, "O199": -1.22, "sum over the ligands": -1.19}, "gap_eV": {"r²SCAN+rVV10": 4.07, "HSE06-D3(BJ)": 5.31}, "band_edges_from_the_vacuum_eV": {"r²SCAN+rVV10": {"highest_filled": -8.1, "lowest_empty": -4.03}, "HSE06-D3(BJ)": {"highest_filled": -8.93, "lowest_empty": -3.62}}, "dipole_e_Å": 0.34, "positions_Å": "Hf13 6.36 10.24 19.48; Hf36 7.27 6.56 18.07; F76 5.61 11.99 18.53; F77 7.24 10.15 17.56; F82 4.78 9.60 18.19; F173 5.16 10.15 20.94; O194 7.86 11.13 20.18; C195 8.97 11.94 20.48; H196 8.76 12.98 20.19; H197 9.17 11.91 21.55; H198 9.84 11.57 19.94; O199 6.97 8.20 19.45; C200 7.67 8.04 20.73; H201 7.41 7.08 21.16; H202 7.35 8.82 21.42; H203 8.75 8.12 20.57"}, {"state": "CH₃OH", "formula": "CH₄O", "bonded_neighbours_Å": {"H1": "O2 0.96"}, "bader_charges_e": {"H1": 0.56, "O2": -1.11}}, {"state": "HF", "formula": "HF", "bonded_neighbours_Å": {"H1": "F2 0.92"}, "bader_charges_e": {"H1": 0.72, "F2": -0.72}}, {"state": "the surface without its Hf atom and 4 F", "formula": "Hf₃₈F₁₅₂", "other_starts_relaxed_by_dft_lie_higher_by_eV": [0.0, 0.03, 0.03, 0.12], "bonded_neighbours_Å": {"F170": "Hf32 2.03, Hf9 2.42", "F75": "Hf35 2.17, Hf11 2.18", "Hf9": "8 F at 1.87 to 2.57", "Hf35": "F174 1.87, F149 2.04, F161 2.04, F155 2.13, F139 2.15, F75 2.17, F152 2.21", "Hf32": "F170 2.03, F152 2.04, F79 2.04, F80 2.07, F73 2.10, F154 2.11, F142 2.14", "F149": "Hf35 2.04, Hf20 2.21", "Hf20": "8 F at 1.90 to 2.27"}, "gap_eV": {"r²SCAN+rVV10": 6.05, "HSE06-D3(BJ)": 7.62}, "dipole_e_Å": 0.03, "positions_Å": "Hf9 4.80 12.93 17.19; Hf20 10.87 8.55 17.15; Hf32 4.08 8.89 16.50; Hf35 7.25 6.85 17.81; F75 7.18 8.93 17.17; F149 9.14 7.55 18.10; F170 4.79 10.53 17.47"}, {"state": "HfF₂(OCH₃)₂", "formula": "HfC₂H₆O₂F₂", "bonded_neighbours_Å": {"Hf1": "O9 1.90, O4 1.90, F2 1.91, F3 1.91"}, "bader_charges_e": {"Hf1": 2.7, "F2": -0.72, "F3": -0.72, "O4": -1.26, "O9": -1.26}, "homo_lumo_gap_eV": {"r²SCAN+rVV10": 6.67, "HSE06-D3(BJ)": 7.27}, "positions_Å": "Hf1 8.11 7.62 9.37; F2 9.79 6.82 8.96; F3 6.79 6.25 9.57; O4 8.26 8.58 10.99; C5 8.32 9.40 12.13; H6 8.02 10.42 11.88; H7 7.65 9.02 12.90; H8 9.34 9.42 12.52; O9 7.60 8.76 7.94; C10 7.24 9.71 6.98; H11 7.88 9.62 6.10; H12 6.20 9.55 6.67; H13 7.33 10.72 7.38"}, {"state": "HfF₄", "formula": "HfF₄", "bonded_neighbours_Å": {"Hf1": "F5 1.89, F2 1.89, F4 1.89, F3 1.89"}, "bader_charges_e": {"Hf1": 2.78, "F5": -0.69}}, {"state": "Si(CH₃)₃(OCH₃)", "formula": "SiC₄H₁₂O", "bonded_neighbours_Å": {"Si1": "O14 1.65, C6 1.86, C10 1.87, C2 1.87"}, "bader_charges_e": {"Si1": 3.05, "C10": -0.73, "O14": -1.42}}, {"state": "SiF(CH₃)₃", "formula": "SiC₃H₉F", "bonded_neighbours_Å": {"Si1": "F2 1.61, C11 1.86, C3 1.86, C7 1.86"}, "bader_charges_e": {"Si1": 3.06, "F2": -0.88, "C11": -0.75}}]}, "run_times": ["r²SCAN+rVV10 relaxation in our DFT code, with the learned potential PET-MAD choosing the steps, 19 runs (190 to 203 atoms): 114 to 1,067 s each on 16 vCPUs (AMD EPYC, Intel Xeon).", "r²SCAN+rVV10 single point in our DFT code, with a search for lower electronic states, 19 runs (190 to 203 atoms): 252 to 898 s each on 16 vCPUs (AMD EPYC, Intel Xeon, Intel Xeon 6975P-C).", "search for low forms with the learned potential PET-MAD and D3(BJ), 8 runs (190 to 203 atoms): 3,165 to 8,924 s each on 16 vCPUs (AMD EPYC).", "rev-vdW-DF2 single point in our DFT code, with a search for lower electronic states, 5 runs (190 to 203 atoms): 109 to 340 s each on 16 vCPUs (AMD EPYC, Intel Xeon).", "RPBE single point in our DFT code, with a search for lower electronic states, 5 runs (190 to 203 atoms): 140 to 273 s each on 16 vCPUs (Intel Xeon).", "HSE06-D3(BJ) single point in our DFT code, with a search for lower electronic states (195 atoms): 31 s on one H200.", "ωB97M-V single point in our DFT code, with a search for lower electronic states (195 atoms): 111 s on one H200.", "HSE06-D3(BJ) single point in our DFT code, with a search for lower electronic states, 4 runs (190 to 203 atoms): 33 to 42 s each on one H100.", "ωB97M-V single point in our DFT code, with a search for lower electronic states, 4 runs (190 to 203 atoms): 108 to 133 s each on one H100.", "search for a molecule's low forms with the learned potential OrbMol-v2, 6 runs (2 to 18 atoms): 9 to 34 s each on 8 vCPUs (AMD EPYC, Intel Xeon).", "r²SCAN+rVV10 relaxation of a molecule in our DFT code, with the learned potential OrbMol-v2 choosing the steps, 6 runs (2 to 18 atoms): 12 to 45 s each on 16 vCPUs (AMD EPYC).", "r²SCAN+rVV10 single point of a molecule in our DFT code, with a search for lower electronic states, 6 runs (2 to 18 atoms): 32 to 104 s each on 8 vCPUs (AMD EPYC).", "rev-vdW-DF2 single point of a molecule in our DFT code, with a search for lower electronic states, 6 runs (2 to 18 atoms): 18 to 39 s each on 8 vCPUs (AMD EPYC).", "RPBE single point of a molecule in our DFT code, with a search for lower electronic states, 6 runs (2 to 18 atoms): 9 to 25 s each on 8 vCPUs (AMD EPYC).", "HSE06-D3(BJ) single point of a molecule in our DFT code, with a search for lower electronic states, 3 runs (2 to 14 atoms): 19 to 38 s each on 8 vCPUs (AMD EPYC).", "ωB97M-V single point of a molecule in our DFT code, with a search for lower electronic states, 2 runs (2 to 6 atoms): 66 to 80 s each on 8 vCPUs (AMD EPYC).", "HSE06-D3(BJ) single point of a molecule in our DFT code, with a search for lower electronic states, 3 runs (5 to 18 atoms): 10 to 11 s each on one H200.", "ωB97M-V single point of a molecule in our DFT code, with a search for lower electronic states, 3 runs (13 to 18 atoms): 18 to 20 s each on one H200.", "ωB97M-V single point of a molecule in our DFT code, with a search for lower electronic states (5 atoms): 17 s on one H100.", "a run of our DFT code that needed more memory (14 atoms): 55 s on 8 vCPUs (AMD EPYC).", "r²SCAN+rVV10 single point of the bulk crystal in our DFT code, with a search for lower electronic states (30 atoms): 32 s on 16 vCPUs (AMD EPYC).", "rev-vdW-DF2 single point of the bulk crystal in our DFT code, with a search for lower electronic states (30 atoms): 13 s on 16 vCPUs (AMD EPYC).", "RPBE single point of the bulk crystal in our DFT code, with a search for lower electronic states (30 atoms): 12 s on 16 vCPUs (AMD EPYC).", "HSE06-D3(BJ) single point of the bulk crystal in our DFT code, with a search for lower electronic states (30 atoms): 26 s on one H200.", "ωB97M-V single point of the bulk crystal in our DFT code, with a search for lower electronic states (30 atoms): 43 s on one H200."]}